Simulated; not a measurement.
{"formula": "Ba2ZnGa2", "space_group": "Immm", "property": "orbital make-up of the electronic states", "method": {"name": "r²SCAN, with Löwdin's projections of the states", "program": "our DFT code", "known_error": "In our tests on 61 crystals, our DFT code and VASP agreed within 0.05 eV on a centre and 1 point on a share nine times in ten, but another choice of orbitals often changes a share by 10 to 60% of itself, and typically moves a centre by 0.1 eV, or by 0.3 for an early metal's d and 0.7 for a metal's p."}, "notes": ["Our DFT code projects the states on free atoms' orbitals, made orthogonal by Löwdin's method, and our own script averages over energy, so counts and shares are approximate.", "A shell's centre is the mean energy of the middle 80% of its filled states, over all its element's atoms, and its marks are the means around their 10% and 90% points. Its count includes its share of the bonds, so a formally empty shell has one too.", "In our tests against measurement (in arXiv:1505.05245 and arXiv:2007.11150), r²SCAN put the d states of Zn and Cd 1.6 to 3.2 eV too high.", "Energies are from the Fermi level, and states are counted down to −17 eV. A shell may have gaps between its marks, so its centre is a mean and needn't be a level. Weight in a distant band can pull a mark far out, and the centre too.", "Densities of states are of both spins, and are converged to about 5%, except beside narrow peaks and in dips. Those at the Fermi level are averaged over about 0.1 eV, so beside a steep edge they take in its tail.", "The rest of the states lies in shells that aren't named, such as most elements' outer s, or in no orbital, as between the atoms. Most metals' empty p shells aren't projected on, so their neighbours' counts and shares take in part of that weight.", "The empty d shell of Ba is projected on for the shares, and not for the counts.", "The d shell of Ba is wide enough to take in part of the neighbours' states, so its weight at the Fermi level can be too high.", "These states are calculated without spin–orbit coupling, which would split Ba 5p."], "caution": "The crystal's structure or ground state is in some doubt; see the notes after the results.", "structure": {"cell": {"a": 4.287, "b": 6.988, "c": 10.212}, "sites": [["Ba", "4i", 0, 0, 0.3234], ["Zn", "2b", 0, 0.5, 0.5], ["Ga", "4g", 0, 0.191, 0]], "relaxed_in": "r²SCAN", "starting_structure": "a calculated one from the Alexandria database"}, "values": {"filled_shells": {"Ba 5p": {"electrons_per_atom": 6.0, "centre_eV": -14.19, "lower_mark_eV": -14.6, "upper_mark_eV": -13.9}, "Zn 3d": {"electrons_per_atom": 9.9, "centre_eV": -7.37, "lower_mark_eV": -7.7, "upper_mark_eV": -7.1}, "Ga 4s": {"electrons_per_atom": 1.6, "centre_eV": -5.79, "lower_mark_eV": -8.4, "upper_mark_eV": -2.7}, "Ga 4p": {"electrons_per_atom": 3.1, "centre_eV": -1.74, "lower_mark_eV": -6.5, "upper_mark_eV": -0.3}}, "states_at_the_fermi_level_per_eV_per_atom": 0.57, "mean_states_per_eV_per_atom_in_ranges_from_the_fermi_level": {"−1.5 to 0 eV": 0.65, "−0.3 to 0 eV": 0.55, "0 to 0.3 eV": 0.65, "0 to 1.5 eV": 0.58}, "shares_at_the_fermi_level_percent": {"Ba 5d": 45, "Ga 4p": 40, "Ga 4s": 1, "the rest": 12}, "states_at_the_fermi_level_per_eV_per_atom_of_its_element": {"Ba 5d": 0.64, "Zn 3d": 0.012, "Ga 4s": 0.017, "Ga 4p": 0.57}}, "ground_state": {"method": "r²SCAN", "program": "our DFT code", "energy_above_hull_meV_per_atom": 34, "magnetic_order": "ferromagnetic", "kind_of_order_is_decided_in_this_method": false}, "notes_on_the_results": {"notes": ["Within 1.5 eV of the Fermi level the density of states, per eV and atom and averaged over about 0.1 eV, is highest (0.82) at −1.45 eV. Within 1.5 eV of the Fermi level it is lowest (0.44) at +1.10 eV.", "The remaining notes are on the crystal's structure and ground state.", "The magnetic order is undecided, since the lowest states are too close to rank with confidence. DFT often gives a metal weak moments that the real one lacks, so this one's may not be real."]}, "run_times": {"this_property": ["Our DFT code, r²SCAN single point with density of states, 2 runs (5 atoms, 10×10×10 k-mesh, 18×18×18 k-mesh for the density of states, spin-polarised): 81 to 89 s each on 16 vCPUs (AMD EPYC).", "Of these, the runs added for the analysis of the shells (methods run: r²SCAN) used 22 vCPU-minutes.", "Of these, the runs added for the analysis of the Fermi level (methods run: r²SCAN) used 24 vCPU-minutes.", "A calculation may also rest on runs that weren't added for it."]}}